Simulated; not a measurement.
{"formula": "CdC10N2H8Br2", "space_group": "Cmmm", "property": "large polarons", "method": {"name": "r²SCAN+rVV10, by Fröhlich's model and Feynman's solution of it, from the band masses, the Born charges and the vibrations at Γ, with the response to a field in r²SCAN", "program": "dft", "known_error": "In our tests on six simple semiconductors and halides, the electrons' coupling lay within 20% of the value that follows from measurements in five (listed by Devreese, arXiv:cond-mat/0004497) and was half of it in CuCl (whose measured phonon we took from memory), and holes, edges of d or f bands and compounds of Pb, Bi or Po weren't tested."}, "notes": ["Spin–orbit coupling is left out. Where an edge is made of the levels of Br, other than s levels, it can change that carrier's mass severalfold, and the other values change with the mass.", "Masses are in electron masses, at the polar phonons' energy from each band edge, and α is the Fröhlich coupling. The model leaves out short-range forces, which can trap a carrier whatever its α.", "Here k is in the reciprocal vectors of the cell that is given.", "The remaining notes are on the crystal's structure and ground state.", "The gap in r²SCAN+rVV10 is typically 20 to 30% too narrow, by our tests."], "caution": "Some of these results are doubtful; see the notes after them.", "values": {"electron_frohlich_coupling": null, "electron_polaron_binding_meV": null, "electron_polaron_mass_m_e": null, "hole_frohlich_coupling": null, "hole_polaron_binding_meV": null, "hole_polaron_mass_m_e": null, "mean_longitudinal_polar_phonon_meV": null}, "structure": {"cell": {"a": 11.742, "b": 12.521, "c": 3.831}, "sites": [["N", "4g", 0.1985, 0, 0], ["H", "8p", 0.084, 0.3275, 0], ["H", "8p", 0.2064, 0.1639, 0], ["Cd", "2a", 0, 0, 0], ["C", "4g", 0.4371, 0, 0], ["C", "8p", 0.1252, 0.4048, 0], ["C", "8p", 0.2429, 0.4085, 0], ["Br", "4j", 0, 0.1617, 0.5]], "relaxed_in": "r²SCAN+rVV10", "starting_structure": "a measured one from the Crystallography Open Database"}, "ground_state": {"method": "r²SCAN+rVV10", "program": "dft", "energy_above_hull_meV_per_atom": 193, "magnetic_order": "none"}, "notes_on_the_results": {"notes": ["A vibration at Γ is imaginary, at 63i cm⁻¹, so the crystal would distort. That vibration's kinetic energy is 76% C and 24% H.", "ε∞ is 3.26. What follows is for the undistorted crystal, and leaves out any vibration that stays imaginary with the long wave's own field. By the others, 1/ε∞ − 1/ε₀, as a mean over directions, is 0.0927. The longitudinal polar modes that screen most lie between 12 and 57 meV. One mean stands for them only roughly. Of all this, only ε∞ counts as a value.", "Electrons, at the zone-boundary point k = (0, 0, 0.5): the conductivity mass is 2.8, and α uses ⟨√m⟩² = 6.0. Summed over the polar modes, α is 5.53, and with a mean phonon of 20 meV the length √(ħ/2mω) is 5.6 Å. The polaron is bound by 123 meV, and its mass is 26. With the band's anisotropy, the coupling is taken to add to the polaron's mass as α = 6.45 would in a round band. By direction and band, the masses run from about 1.9 to 39 or more, so one mass stands for them only roughly. The polaron's binding and mass are unsure, since so strongly coupled a carrier may well trap itself and hop, which a large polaron's model doesn't describe. None of these numbers for the electrons counts as a value, since the crystal would distort, and since in r²SCAN+rVV10 another valley at the zone-boundary point k = (0, 1, 0.5), or a flat stretch of the band, lies within 0.05 eV of their edge, and the model leaves that out.", "Holes, at the zone-boundary point k = (0, 1, 0): the conductivity mass is 1.0, and α uses ⟨√m⟩² = 1.8. Summed over the polar modes, α is 2.97, and with a mean phonon of 20 meV the length √(ħ/2mω) is 10.2 Å. The polaron is bound by 62.3 meV, and its mass is 4.8. With the band's anisotropy, the coupling is taken to add to the polaron's mass as α = 5.33 would in a round band. By direction and band, the masses run from about 0.39 to 11 or more, so one mass stands for them only roughly. None of these numbers for the holes counts as a value, since the crystal would distort."]}, "run_times": {"this_property": ["r²SCAN+rVV10 finite-difference Γ-point phonons with their ground state (23 atoms, 64 k-points): 77 s on 16 vCPUs (AMD EPYC).", "r²SCAN DFPT permittivity and Born charges with their ground state (23 atoms, 64 k-points, further k-points of its own for the field's response): 17 s on 16 vCPUs (AMD EPYC).", "r²SCAN+rVV10 single point with band energies, 2 runs (23 atoms, 40 k-points, bands at 56 k-points): 6 to 7 s each on 16 vCPUs (AMD EPYC).", "r²SCAN+rVV10 single point with band energies, 2 runs (23 atoms, 40 k-points, bands at 4 k-points): 9 to 10 s each on 4 vCPUs (AMD EPYC).", "Together these used 30 vCPU-minutes."]}}